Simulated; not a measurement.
{"film": "amorphous In–Ga–Zn oxide (In:Ga:Zn = 2:1:2)", "defect": "an oxygen vacancy", "method": "Plane-wave PAW DFT in VASP 6.6.1, with the potentials In_d, Ga_d_GW, Zn, O and H, at 450 eV, in a periodic amorphous cell of about 72 metal atoms, made self-consistent at the one k-point (¼, ¼, ¼). Each run begins with a rough one in PBEsol, which in a charged cell gives a BRMIX warning, as it starts from neutral atoms. Every run is a single point at a structure that r²SCAN relaxed in our DFT code, in a cell that a learned potential had quenched. A defect's structure is a minimum from a search about one site. It needn't be the lowest there, nor its charge the stable one. The cell has one defect for about 100 O, and a uniform background cancels any charge. Its O are matched to the perfect film's by the least movement, which also names any vacant site, and a distance from the defect is from the nearest of that site and its H. r²SCAN and LAK are meta-GGAs, and HSE06 is a screened hybrid. A shift is a core electron's binding energy, as XPS sees it, less its element's mean in the perfect cell. An initial-state shift has no hole, and is that of the depth of r²SCAN's 1s level, for the metals too. A shift with the hole comes from the cost in total energy of taking an electron from one atom's O 1s, In 3d, Ga 2p or Zn 2p shell and out of the cell, while the valence electrons relax, without spin, and the atoms and the other core electrons are held. That cost less the 1s level's depth is set against its mean over eight O, or two atoms of that metal, drawn at random from the perfect cell, and the difference is added to the initial-state shift. A defect's cell is aligned with the perfect one on the levels of the half of the atoms that lie furthest from the defect. The atoms described are any hydroxyl's O, the nearest metal to any H on metal and, where electrons are trapped, the nearby metal or pair of metals whose spheres gain most s electrons in r²SCAN. Beside an H, those must also match the metals that hold the electrons in our DFT code. If that leaves no O or no metal, the most changed one is added, which is that within 4 Å whose 1s level the defect moves most, up or down. In, Ga and Zn count as bonded to O within 2.65, 2.35 and 2.5 Å, and to H within 2.45, 2.2 and 2.25, and H to O within 1.3.", "film's_making": "The film is modelled by 7 cubic, periodic and stoichiometric cells of 161 atoms, with no surface and no hydrogen of their own. A learned potential cooled each from a melt, at 10 K/ps from 1,900 to 700 K, at no pressure. 1 more of this film's cells was dropped for beginning to crystallise. r²SCAN relaxed the cells to zero pressure, though a cube keeps a shear stress of about 1 GPa, and aged them: it put a vacancy (neutral, and +2) or a proton at each O, or a hydride beside each metal atom, relaxed, undid that and relaxed again, and kept any form that was over 0.04 eV lower with no O–O or metal–metal bond. A wider search can still find lower ones. A sputtered or ALD film isn't made so, and its structure may differ.", "known_errors": "An initial-state shift can have the wrong sign beside a defect: in our first 450 or so defects, r²SCAN's hole added 0.4 to 1.0 eV at a hydroxyl, and took 0.3 to 1.0 eV from a metal with trapped electrons, 0.2 ± 0.1 from a hydride's metal and 0.1 ± 0.2 from an O beside a vacancy. Beside a charged defect that was alone, with no free carriers, the shifts would be roughly 0.2 eV higher for each positive charge and lower for each negative one, which can be 100% of them, and that isn't added. The few drawn atoms leave the zero of the shifts with a hole unsure by about 0.04 eV, or 8% of a shift of 0.5 eV. In five defects' cells, a cutoff of 600 eV or four k-points moved r²SCAN's shifts by at most 0.01 eV, or 2% of their mean size. Between gases, such shifts were within about 5% of those of PySCF with all electrons, though each metal had only two or three gases. No larger cell was tried, and no second code has repeated a film.", "lab_check": "Against hydroxyls' measured O 1s shifts in eight crystalline hydroxides and oxyhydroxides, r²SCAN's were 14% (0.16 eV) off on average, mostly too small, which passes our bar of 25%. LAK's and HSE06's were 12% off. In amorphous InGaZnO₄, ZnGa₂O₄ and ZnAl₂O₄, seven separations of O 1s from a metal's line, less the same in that metal's own oxide, were 92% (0.23 eV) off in r²SCAN, which misses that bar, though the sources themselves scatter by 0.1 to 0.3 eV. The shifts of metal–metal bonds in GaSe and InSe had the right sign and were 33% too small, but are too few for a test. No shift at a vacancy or a hydride was checked.", "series": "XPS shifts: oxygen vacancies in amorphous In–Ga–Zn oxide (In:Ga:Zn = 2:1:2)", "cell": {"name": "cell 5, site 114", "atoms_with_no_defect": "In28 Ga14 Zn28 O91", "side_Å": 12.76, "film's_density_g/cm³": 6.03}, "charge": "0", "metals_about_the_vacant_site_in_the_perfect_film": "Ga2Zn", "atoms_within_4_Å_of_the_defect_or_described_below,_by_their_numbers_in_this_cell,_xyz_in_Å": "the vacant site: 0.00 0.00 0.00; Ga 33: -0.49 0.72 1.02; Zn 46: -1.48 -1.06 -0.61; O 124: 0.09 2.47 0.33; Ga 28: 1.57 2.00 -0.86; O 146: 0.71 0.56 2.54; Zn 50: 0.87 -2.71 -0.04; O 83: -0.96 -0.31 -2.68; O 86: 1.36 -1.90 -1.76; O 122: 1.98 -1.78 1.29; O 111: 2.79 1.27 0.52; O 108: -2.64 1.55 -0.88; O 153: -2.00 1.30 2.13; O 101: -0.96 -3.12 -0.63; O 90: 2.32 1.00 -2.22; Ga 37: 3.12 -0.37 1.21; In 17: 0.52 -1.51 2.96; In 26: 1.11 -0.41 -3.19; O 88: -2.77 -1.79 0.96; O 71: 0.14 2.59 -2.36; In 5: -1.77 1.67 -2.88; Zn 66: -3.05 -0.45 2.23; O 100: -0.01 -3.29 2.09; O 81: -3.29 -1.36 -1.62", "about_this_form": ["In r²SCAN this form's highest filled level lies 0.3 to 0.7 eV under the conduction edge. ", "The film doesn't go back once this defect is undone, so its changes include a lasting rearrangement."], "atoms": [{"line": "O 1s of atom 71", "is": "the most changed O within 4 Å", "neighbours_(and_how_many_O_each_metal_has)": "Zn at 1.95 Å (4 O), Ga at 2.15 Å (5 O), In at 2.18 Å (6 O), In at 2.24 Å (6 O)", "from_the_defect_Å": 3.5, "in_the_perfect_film": "Zn at 1.90 Å (4 O), In at 2.04 Å (6 O), In at 2.08 Å (5 O)", "moved_from_there_Å": 0.33, "initial-state_shift_in_r²SCAN_eV": 0.13, "of_which_the_change_from_the_perfect_film_eV": 1.02, "shift_with_the_hole_eV": {"r²SCAN": -0.03, "LAK": -0.02, "HSE06": -0.03}}, {"line": "Ga 2p of atom 33", "is": "a metal with a share of the trapped electrons", "neighbours": "O at 1.94, 1.96 and 1.97 Å; nearest metal Zn at 2.61 Å", "from_the_defect_Å": 1.34, "in_the_perfect_film": "O at 1.82, 1.84, 1.86 and 1.88 Å; nearest metal In at 2.91 Å", "moved_from_there_Å": 0.62, "s_electrons_gained_in_r²SCAN": 0.14, "initial-state_shift_in_r²SCAN_eV": 0.21, "of_which_the_change_from_the_perfect_film_eV": 0.07, "shift_with_the_hole_eV": {"r²SCAN": -0.39, "LAK": -0.39, "HSE06": -0.46}}, {"line": "Zn 2p of atom 46", "is": "a metal with a share of the trapped electrons", "neighbours": "O at 2.10, 2.13, 2.15 and 2.27 Å; nearest metal Ga at 2.61 Å", "from_the_defect_Å": 1.92, "in_the_perfect_film": "O at 2.01, 2.08, 2.11, 2.11 and 2.16 Å; nearest metal In at 3.02 Å", "moved_from_there_Å": 0.17, "s_electrons_gained_in_r²SCAN": 0.05, "initial-state_shift_in_r²SCAN_eV": 0.31, "of_which_the_change_from_the_perfect_film_eV": 0.51, "shift_with_the_hole_eV": {"r²SCAN": -0.1, "LAK": -0.12, "HSE06": -0.19}}], "other_atoms_within_4_Å": {"columns": "the atom (and its neighbours), its distance from the defect in Å, its initial-state shift in r²SCAN, and the change in that from the perfect film, in eV", "rows": ["O 124 (Ga2Zn2, was InGaZn2) 2.49 0.57 0.36", "Ga 28 (5 O, was 4 O) 2.69 0.55 0.45", "O 146 (InGa2) 2.70 0.26 -0.28", "Zn 50 (5 O) 2.84 -0.53 0.00", "O 83 (In3Zn) 2.87 -0.08 0.07", "O 86 (In2Zn, was In2GaZn) 2.93 -0.93 -0.74", "O 122 (In2GaZn) 2.96 -0.31 0.11", "O 111 (InGa2) 3.10 0.09 -0.15", "O 108 (In3) 3.18 -0.27 0.22", "O 153 (InGaZn2) 3.20 0.26 -0.07", "O 101 (InZn3) 3.33 -0.28 -0.02", "O 90 (In2Ga) 3.36 -0.03 0.32", "Ga 37 (4 O) 3.36 -0.23 0.06", "In 17 (5 O) 3.37 0.06 -0.18", "In 26 (5 O) 3.41 0.01 -0.10", "O 88 (In2Zn2) 3.44 -0.31 -0.17", "In 5 (6 O) 3.77 -0.14 0.51", "Zn 66 (4 O) 3.80 0.23 -0.08", "O 100 (In2Zn2) 3.89 -0.76 -0.13", "O 81 (In3Zn) 3.92 -0.21 0.00"]}, "initial-state_shifts_in_r²SCAN_of_the_cell's_90_O": {"mean_change_from_the_perfect_film_of_the_14_within_4_Å_eV": 0.04, "greatest_eV": {"here": 1.19, "at_the_same_sites_in_the_perfect_film": 1.16}, "number_over_+0.8_eV": {"here": 3, "at_the_same_sites_in_the_perfect_film": 4}}, "mean_seconds_for_one_hole_on_16_vCPUs,_with_the_last_two_starting_from_r²SCAN's_orbitals": {"the start in PBEsol": 260, "r²SCAN": 433, "LAK": 531, "HSE06": 2591}, "run_times": ["r²SCAN ground state, with core levels and field gradients, in VASP, 2 runs (160 to 161 atoms): 564 to 565 s each on 16 vCPUs (AMD EPYC).", "single points with a core hole in r²SCAN, then LAK, then HSE06, in VASP, 3 runs (160 atoms): 3,269 to 4,142 s each on 16 vCPUs (AMD EPYC, Intel Xeon).", "LAK ground state, with core levels and field gradients, in VASP (160 atoms): 909 s on 16 vCPUs (AMD EPYC).", "HSE06 ground state, with core levels and field gradients, in VASP (160 atoms): 3,589 s on 16 vCPUs (AMD EPYC)."]}